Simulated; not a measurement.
{"formula": "PdSO3", "space_group": "C2/m", "property": "orbital make-up of the electronic states", "method": {"name": "r²SCAN+rVV10, with Löwdin's projections of the states", "program": "our DFT code", "known_error": "In our tests on 61 crystals, our DFT code and VASP agreed within 0.05 eV on a centre and 1 point on a share nine times in ten, but another choice of orbitals often changes a share by 10 to 60% of itself, and typically moves a centre by 0.1 eV, or by 0.3 for an early metal's d and 0.7 for a metal's p."}, "notes": ["Our DFT code projects the states on free atoms' orbitals, made orthogonal by Löwdin's method, and our own script averages over energy, so counts and shares are approximate.", "A shell's centre is the mean energy of the middle 80% of its filled states, over all its element's atoms, and its marks are the means around their 10% and 90% points. Its count includes its share of the bonds, so a formally empty shell has one too.", "What a shell has below the lowest energy that is counted, as in the 2s bands of N, O and F, is left out, so its count can be short.", "Energies are from the valence-band top, and states are counted down to −12 eV. A shell may have gaps between its marks, so its centre is a mean and needn't be a level. Weight in a distant band can pull a mark far out, and the centre too.", "The shares of the highest filled and the lowest empty state are means over any states that are degenerate with them. Those within 0.3 eV can differ, since a flatter band nearby can outweigh that state.", "The rest of the states lies in shells that aren't named, such as most elements' outer s, or in no orbital, as between the atoms. Most metals' empty p shells aren't projected on, so their neighbours' counts and shares take in part of that weight."], "caution": "The crystal's structure or ground state is in some doubt; see the notes after the results.", "values": {"filled_shells": {"Pd 4d": {"electrons_per_atom": 8.6, "centre_eV": -2.03, "lower_mark_eV": -5.8, "upper_mark_eV": -0.7}, "S 3p": {"electrons_per_atom": 2.1, "centre_eV": -6.25, "lower_mark_eV": -8.6, "upper_mark_eV": -1.8}, "O 2p": {"electrons_per_atom": 4.8, "centre_eV": -5.03, "lower_mark_eV": -8.8, "upper_mark_eV": -1.8}}, "shares_within_0.3_eV_of_the_valence_band_top_percent": {"Pd 4d": 78, "O 2p": 13, "S 3p": 1, "the rest": 7}, "shares_within_0.3_eV_of_the_conduction_band_bottom_percent": {"Pd 4d": 56, "O 2p": 21, "S 3p": 6, "the rest": 17}, "shares_of_the_highest_filled_state_percent": {"Pd 4d": 79, "O 2p": 14, "S 3p": 1, "the rest": 6}, "shares_of_the_lowest_empty_state_percent": {"Pd 4d": 60, "O 2p": 17, "S 3p": 5, "the rest": 18}}, "structure": {"cell": {"a": 6.387, "b": 6.996, "c": 6.944, "beta": 116.46}, "sites": [["Pd", "4e", 0.25, 0.25, 0], ["S", "4i", 0.1629, 0, 0.3388], ["O", "4i", 0.1059, 0, 0.854], ["O", "8j", 0.2628, 0.1779, 0.2877]], "relaxed_in": "r²SCAN+rVV10", "starting_structure": "a calculated one from the Alexandria database"}, "ground_state": {"method": "r²SCAN+rVV10", "program": "our DFT code", "energy_above_hull_meV_per_atom": 129, "magnetic_order": "none"}, "notes_on_the_results": {"notes": ["The remaining notes are on the crystal's structure and ground state.", "Another structure of this formula, one from Alexandria in space group P2_1/m, lies 76 meV per atom below the crystal.", "In our tests on compounds of Rh, Ir, Pd, Pt or Au with oxygen or a halogen, so narrow a gap in r²SCAN+rVV10 was typically 45 to 65% narrower than HSE06's, which may itself be too wide."]}, "run_times": {"this_property": ["Our DFT code, r²SCAN+rVV10 single point with density of states (10 atoms, 245 k-points, 1,521-point k-mesh for the density of states): 21 s on 16 vCPUs (Intel Xeon)."]}}